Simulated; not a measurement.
{"formula": "CrVO4", "space_group": "P2/c", "property": "refractive index and optical absorption", "method": {"name": "r²SCAN+U by independent particles, moved to HSE06's gap, without excitons, local fields, phonons or spin–orbit coupling", "program": "dft", "known_error": "We have no test on magnets, and in our tests on 54 other crystals with direct gaps over 1.2 eV, it missed the refractive index measured below the gap by 3% on average."}, "notes": ["In a magnet one shift for all transitions is crude, and those within an ion's own shell, which colour many such crystals, are missing.", "The onsets share the error of HSE06's gap. In our tests on 44 magnetic insulators of 3d metals, HSE06 missed the measured gap, mostly an edge of absorption, by 0.7 eV on average, and was usually too wide.", "The remaining notes are on the crystal's structure and ground state.", "In our tests on oxides, the gap in r²SCAN with a U missed measured ones by 0.5 eV on average, and was about as often too wide as too narrow.", "r²SCAN+U can choose the wrong magnetic order, or give one to a crystal that really has none."], "values": {"refractive_index_at_long_wavelengths": 2.79, "electronic_permittivity": 7.77, "refractive_index_at_589_nm": 3.18, "refractive_index_at_589_nm_by_polarisation": {"along b": 2.97, "at 40° from c": 3.14, "at 40° from a": 3.4}, "birefringence_at_long_wavelengths": 0.247, "birefringence_at_589_nm": 0.437, "abbe_number": null, "onset_of_direct_absorption_at_1_per_μm_eV": 2.37, "onset_above_band_gap_eV": 0.2, "onset_of_direct_absorption_at_10_per_μm_eV": 2.53, "direct_absorption_at_589_nm_per_μm": 0, "efficiency_of_an_ideal_solar_cell_0.5_μm_thick_by_direct_absorption_percent": 14.0}, "structure": {"cell": {"a": 4.419, "b": 5.454, "c": 4.787, "beta": 89.85}, "sites": [["Cr", "2e", 0, 0.154, 0.25], ["V", "2f", 0.5, 0.6702, 0.25], ["O", "4g", 0.2406, 0.1235, 0.593], ["O", "4g", 0.277, 0.3857, 0.0703]], "relaxed_in": "r²SCAN+U (U = 1 eV on Cr and 1 eV on V)", "starting_structure": "a calculated one from the Alexandria database"}, "ground_state": {"method": "r²SCAN+U", "program": "dft", "energy_above_hull_meV_per_atom": 46, "magnetic_order": "antiferromagnetic"}, "notes_on_the_results": {"notes": ["Every transition is moved up by 1.07 eV, which makes the least direct gap 2.26 eV, as in HSE06. The band gap in HSE06 is 2.17 eV, and without phonons nothing is absorbed between the two.", "The transition across r²SCAN+U's least direct gap is weak: its Kane energy 2|p|²/m is 0.01 eV, as a mean over polarisations. The first transition at that point whose mean Kane energy is 1 eV or more lies 1.31 eV higher.", "Some polarisation reaches 1 per μm at 2.36 eV, and at 2.50 eV all of them do, a spread of 0.14 eV. The first polarisation lies along b and the last at 32° from a, 90° apart.", "Up to 9 eV, the mean ε₂, smoothed by 0.1 eV, has peaks of 7.6 at 3.1 eV, 7.9 at 4.4 eV and 7.4 at 7.0 eV.", "The mean index rises by 0.4778 from 656 to 486 nm, for an Abbe number of 4.6, which doesn't count, since the crystal absorbs at or near those wavelengths.", "Sunlight (AM1.5G) offers 11.1 mA/cm² above the band gap of 2.17 eV, of which a film 500 nm thick on a mirror, with no reflection at its front, absorbs 8.1 by direct transitions. With only the radiative loss of a perfect absorber with that gap, a film's efficiency would be 14.0%.", "The remaining notes are on the crystal's structure and ground state.", "The crystal lies 46 meV per atom above another structure of this formula, a measured one (COD 1537316) in space group Cmcm."]}, "run_times": {"this_property": ["HSE06 single point with band energies (24 atoms, 36 k-points, bands at 7 k-points, spin-polarised): 2.5 min on 16 vCPUs (Intel Xeon).", "r²SCAN+U single point with independent-particle optics (24 atoms, 192 k-points, 96-point k-mesh for the optics, 200 bands, k·p interpolation between the k-points, spin-polarised): 2.4 min on 16 vCPUs (Intel Xeon).", "r²SCAN+U single point with independent-particle optics (24 atoms, 192 k-points, 1 k-point for the optics, 70 empty bands, spin-polarised): 25 s on 16 vCPUs (AMD EPYC).", "Together these used 85 vCPU-minutes."]}}